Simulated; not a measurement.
{"film": "amorphous MgAl₂O₄", "guest": "Sr", "method": "Plane-wave PAW DFT in our DFT code, at Γ, in fixed periodic cells with one added atom of the guest. Many starts were proposed by a learned potential, and r²SCAN found every structure here, with a cutoff of 330 eV, coarse grids and a held total spin. Energies are single points at those structures, with a free spin and the program's search for lower electronic states, in r²SCAN, r²SCAN+rVV10 and PBEsol at 570 eV, and in HSE06 and DD-PBE0 at 510 eV. (The cutoffs are smooth, and the program's warnings quote their upper ends, 10% higher.) Another method may prefer another site, spin or path than r²SCAN's. DD-PBE0 is PBE0 with 1/ε∞ of exact exchange, here 0.36. A full shell with a wide gap was tested for a magnetic state only in r²SCAN. There is no spin–orbit coupling, and no thermal or zero-point term. A cell's highest filled and lowest empty Kohn–Sham levels are given where they lie at the guest, shifted for its images, which can put them outside the gap.", "cells": "The film is modelled by 6 periodic cells, with no surface, which were chosen from 8 for a low energy and a wide gap. First the learned potential PET-MAD-S 1.6 quenched them from the melt at a median rate of about 60 K/ps, with springs to keep hot anions from pairing. r²SCAN, in an earlier build of our DFT code, then aged each by keeping whichever of over 100 local disturbances lowered it, and r²SCAN+rVV10 relaxed it to zero stress. This record uses 2 of them.", "check_against_measurements": "We found no measured energy of solution or charge level to check these against. Ten ions' bonds in silica, two silicate glasses and As₂Se₃ were a mean of 3.7% from those in X-ray absorption, and mostly too long, which missed our mark of 3%. The measured ions have compensating charges nearby, which these lack, and six are in a glass of another composition.", "known_errors": "Cells scatter by a median 0.14 eV, and in 10 trials another seed's first search moved the stablest energy by a mean of 0.15 eV (each about 6% of a typical one), and at worst by 0.65 eV. In cells four times as large, 9 energies at charge +1 moved by a mean of 0.02 eV (about 1%), 16 at +2 by 0.10 eV (2%), and 10 at higher charges by 0.25 eV (5%), and at worst by 0.53 eV. About a tenth of charged sites have a potential that is centred away from the guest, and can be further off. VASP's r²SCAN, at the same structures, differed from 21 energies of solution by a mean of 0.04 eV (1.5%). A search twice as hard found a site over 0.1 eV lower for 16 of 81 charges, and ended that much higher for 3. Real films have rarer and deeper sites, and other defects, than a few small cells do, and their density may differ.", "film_alone": {"atoms_in_a_cell": {"Al": 30, "Mg": 15, "O": 60}, "density_g_per_cm3": 3.11, "r²SCAN_permittivity_at_Γ_as_a_median_of_three_cells": {"static": 8.49, "optical": 2.79}, "gap_at_Γ_eV": {"r²SCAN": 4.29, "r²SCAN+rVV10": 4.22, "PBEsol": 3.54, "HSE06": 5.33, "DD-PBE0": 7.17}}, "definitions": "An energy of solution is that of moving one atom from its own crystal (fcc Sr, relaxed in each semilocal method on a dense mesh), or from the vacuum, to the lowest site found in a cell. Any electrons go to or from the middle of that method's gap. A real contact sets another Fermi level, and each eV higher adds the charge × 1 eV, so a negative energy needn't mean that the metal dissolves. A charge is the whole cell's, and needn't be the guest's oxidation state. Its images are corrected by Kumagai and Oba's scheme. Charges from 0 to +2 were tried. A learned potential relaxed over 100 starts in a cell, in its voids and its bonds, and at each charge r²SCAN relaxed the lowest few and some others. In cell 1 r²SCAN also started from low sites found there for Ca, Pb and Ag. In cell 2 r²SCAN also started from low sites found there for Ba and Ag. The guest replaces no atom, so a slow reaction with the film could end lower. A charge has values only if r²SCAN leaves no loose electron, hole or spin in the film in at least half of the cells, though the film's own bonds may take up or give a pair of electrons. A level under 0 or over the gap lies in a band. Two of the film's atoms count as bonded up to 0.33 Å over their covalent radii's sum, unless both are Si, Ge, B or P and they share two or more N, O or C neighbours. A bond is listed as broken or made only if their distance also changes by over 0.5 Å, and a metal's contacts with metals, Si or Ge aren't listed.", "stablest_charge_at_mid-gap": {"r²SCAN": "+2", "r²SCAN+rVV10": "+2", "PBEsol": "+2", "HSE06": "+2", "DD-PBE0": "+2"}, "its_mean_energy_of_solution_eV": {"from_its_crystal": {"r²SCAN": -3.11, "r²SCAN+rVV10": -3.43, "PBEsol": -3.29}, "from_the_free_atom": {"r²SCAN": -4.94, "r²SCAN+rVV10": -5.41, "PBEsol": -5.11, "HSE06": -5.04, "DD-PBE0": -5.57}}, "methods_agree_on": {"the_sign_from_its_crystal": true, "the_sign_from_the_free_atom": true}, "by_charge": {"+2": {"mean_from_its_crystal_eV": {"r²SCAN": -3.11, "r²SCAN+rVV10": -3.43, "PBEsol": -3.29}, "mean_from_the_free_atom_eV": {"r²SCAN": -4.94, "r²SCAN+rVV10": -5.41, "PBEsol": -5.11, "HSE06": -5.04, "DD-PBE0": -5.57}, "r²SCAN_lowest_sites": {"cell 1": {"from_its_crystal_eV": -2.55, "charge_correction_in_that_eV": 0.8, "film's_bonds_changed": {"broken": {"Al–O": 2, "Mg–O": 8}, "made": {"Al–O": 4, "Mg–O": 8}}, "neighbours_Å": "O 2.40, O 2.43, O 2.47, O 2.56, O 2.71, O 2.73, O 2.86, O 3.11", "guest's_Bader_charge_e": 1.63, "cell's_moment_μB": 0, "atoms_within_3.6_Å_of_the_guest_xyz": "O 2.09 1.10 -0.39; O -1.09 -1.90 1.07; O -2.46 0.22 0.16; O 0.88 -0.51 2.35; O -0.31 2.42 -1.16; O -0.72 -1.93 -1.80; O 0.74 2.36 1.43; Al 1.24 2.67 -0.31; O 0.98 -0.14 -2.95; Al -2.70 -1.40 0.76; Al 0.30 -2.29 2.15; Al 0.82 -1.89 -2.63; Mg -1.93 1.87 -2.10; Mg -0.88 -3.28 -0.37; O 3.08 -1.36 0.66; Mg 2.41 1.14 -2.35; O 0.78 -3.40 0.81; Al 0.41 0.78 3.48"}, "cell 2": {"from_its_crystal_eV": -3.68, "charge_correction_in_that_eV": 1.02, "film's_bonds_changed": "none", "neighbours_Å": "O 2.52, O 2.56, O 2.56, O 2.62, O 2.78, O 2.82, O 2.84, O 2.93, O 3.11", "guest's_Bader_charge_e": 1.64, "cell's_moment_μB": 0, "atoms_within_3.6_Å_of_the_guest_xyz": "O 1.53 2.01 0.13; O -0.02 1.00 2.35; O -1.13 0.45 -2.26; O 0.08 -2.06 -1.62; O 1.47 0.58 -2.29; O -2.54 1.22 0.03; O 0.76 -2.48 1.14; O 2.59 -1.29 -0.46; O -2.17 -1.09 1.94; Al -1.24 -1.32 -2.56; Mg 1.95 1.56 2.10; Mg -3.18 -0.68 0.28; Mg 1.83 -1.44 -2.34; Al 2.41 1.75 -1.45; Al 2.40 -1.90 1.29; O -2.58 -1.64 -1.33; Al -2.49 1.40 -1.72; Al 0.47 -3.28 -0.42; Al -1.23 -0.07 3.11; O 3.13 -0.15 1.63"}}}}, "charges_with_no_value": {"0": "In r²SCAN an electron lies in the film, away from the guest, in most or all of the cells.", "+1": "In r²SCAN an electron lies in the film, away from the guest, in most or all of the cells."}, "run_times": ["the guest's starting places, by geometry alone, 2 runs: 6 s each on 4 vCPUs (AMD EPYC 9755).", "relaxations with a learned potential, and not DFT, 12 runs (106 atoms): 6 to 26 s each on one shared H100.", "relaxations at each charge, in r²SCAN at the searches' cutoff, in our DFT code, 2 runs (106 atoms): 30 to 32 s each on one H100.", "relaxations at each charge, in r²SCAN at the searches' cutoff, in our DFT code, 3 runs (106 atoms): 2 to 113 s each on 4 vCPUs (AMD EPYC 9755).", "single points in r²SCAN, then r²SCAN+rVV10, then PBEsol, with the search for lower states, in our DFT code, 4 runs (105 to 106 atoms): 49 to 90 s each on 8 vCPUs (AMD EPYC, AMD EPYC 9755).", "single points in HSE06, then DD-PBE0, with the search for lower states, in our DFT code, 2 runs (105 atoms): 14 to 19 s each on one H200.", "relaxations of the film with the guest taken out, in r²SCAN at the searches' cutoff, in our DFT code, 2 runs (105 atoms): 56 to 109 s each on 4 vCPUs (AMD EPYC 9755).", "single points in r²SCAN, with the search for lower states, in our DFT code (105 atoms): 77 s on 8 vCPUs (AMD EPYC 9755).", "single points in HSE06, then DD-PBE0, with the search for lower states, in our DFT code, 2 runs (106 atoms): 14 to 22 s each on one H100.", "the free atom in r²SCAN, in our DFT code (1 atoms): 42 s on 8 vCPUs (AMD EPYC).", "the free atom in r²SCAN+rVV10, in our DFT code (1 atoms): 44 s on 8 vCPUs (AMD EPYC).", "the free atom in PBEsol, in our DFT code (1 atoms): 8 s on 8 vCPUs (AMD EPYC).", "the free atom in HSE06, in our DFT code (1 atoms): 36 s on 8 vCPUs (AMD EPYC).", "the free atom in DD-PBE0, in our DFT code (1 atoms): 55 s on 8 vCPUs (AMD EPYC).", "the guest's own crystal, relaxed in r²SCAN, in our DFT code (1 atoms): 41 s on 8 vCPUs (AMD EPYC).", "the guest's own crystal, relaxed in r²SCAN+rVV10, in our DFT code (1 atoms): 44 s on 8 vCPUs (AMD EPYC).", "the guest's own crystal, relaxed in PBEsol, in our DFT code (1 atoms): 12 s on 8 vCPUs (AMD EPYC)."]}